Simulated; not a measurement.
{"formula": "CuCr2WO8", "space_group": "Cmmm", "property": "relaxed structure and formation energy", "method": {"name": "r²SCAN+U (U = 1 eV on Cr and 3 eV on W)", "program": "dft", "known_error": "On oxides and halides with a U in our tests, it missed measured formation enthalpies by 0.03 eV per atom and volumes by 1% on average. Its competing phases and elements may have used any of our builds. Put on one zero, their energies agreed within 0.13 meV per atom in nine of ten, but about one magnetic run in fifty ended in another state."}, "notes": ["A learned potential took the relaxation's first steps, and DFT finished it. No distortion of lower symmetry was looked for, except any that an order of spins or orbitals brings, so the crystal may be unstable against one.", "The values with spin–orbit coupling rest on a further run, with no atom moved and the spins started along c. All the others leave it out.", "The hull is built from a list of measured and predicted phases of these elements, in the same method. Most of those were relaxed by a learned potential and then loosely by DFT, which in a few left the potential's cell as it was.", "The energies of the metals with a U, and of O₂, F₂ and Cl₂, each have a shift that is fitted to measured formation enthalpies.", "The states at the Fermi level are averaged over about 0.1 eV.", "A label such as O1 counts that element's sites, in the structure's order.", "The formation energy is relative to fcc Cu, Cr's fitted energy, W's fitted energy and O₂'s fitted energy.", "Our list of phases has no other structure of this formula, so none was compared.", "r²SCAN binds monovalent Cu in oxides too weakly against divalent Cu and the metal, by about 0.1 eV for each Cu atom in our test against measurement. So it makes Cu₂O unstable against CuO and Cu, though the real one is stable.", "The formation energy isn't corrected for spin–orbit coupling.", "r²SCAN+U can choose the wrong magnetic order, or give one to a crystal that really has none."], "caution": "Some of these results are doubtful; see the notes after them.", "structure": {"cell": {"a": 6.409, "b": 6.439, "c": 5.894}, "sites": [["Cu", "2a", 0, 0, 0], ["Cr", "4l", 0, 0.5, 0.2414], ["W", "2d", 0, 0, 0.5], ["O", "4g", 0.3112, 0, 0], ["O", "4h", 0.3019, 0, 0.5], ["O", "8n", 0, 0.2005, 0.2632]], "relaxed_in": "r²SCAN+U (U = 1 eV on Cr and 3 eV on W)", "before_relaxation": {"source": "a calculated one from the Alexandria database", "space_group": "Cmmm", "cell": {"a": 6.492, "b": 6.576, "c": 6.028}, "sites": [["Cu", "2a", 0, 0, 0], ["Cr", "4l", 0, 0.5, 0.2432], ["W", "2d", 0, 0, 0.5], ["O", "4g", 0.3088, 0, 0], ["O", "4h", 0.3032, 0, 0.5], ["O", "8n", 0, 0.1998, 0.2648]]}}, "values": {"formation_energy_eV_per_atom": -1.859, "energy_above_hull_meV_per_atom": 54, "band_gap_eV": 0.0, "states_at_fermi_level_per_eV_per_atom": 0.41, "unenhanced_sommerfeld_coefficient_mJ_per_K2_per_mol_of_atoms": 0.96, "density_g_per_cm3": 6.55, "volume_Å3_per_atom": 10.13, "magnetic_order": "ferrimagnetic", "kind_of_order_is_decided_in_this_method": true, "net_moment_μB_per_formula_unit": 3.0, "band_gap_with_spin_orbit_eV": 0.0, "states_at_fermi_level_with_spin_orbit_per_eV_per_atom": 0.41, "dimensions_of_bonding": 3, "is_polar": false, "nearest_neighbours_Å": {"Cr–O": 1.87, "W–O": 1.9, "Cu–O": 1.99}, "neighbours": {"Cu": "6 O (2 at 1.99 and 4 at 2.02 Å) [CuO₆ octahedron, angles 80 to 100°]", "Cr": "6 O (2 at 1.87, 2 at 1.93 and 2 at 1.98 Å) [CrO₆ octahedron, angles 80 to 100°]", "W": "6 O (4 at 1.90 and 2 at 1.93 Å) [WO₆ octahedron, angles 86 to 94°]", "O1": "2 Cr at 1.87 Å and 1 Cu at 1.99 Å", "O2": "1 W at 1.93 Å and 2 Cr at 1.98 Å", "O3": "1 W at 1.90 Å, 1 Cr at 1.93 Å and 1 Cu at 2.02 Å"}, "shortest_distances_of_other_pairs_Å": {"Cr–Cr": 2.85, "Cu–W": 2.95, "Cu–Cr": 3.51, "Cr–W": 3.55}, "lowest_mixture_of_other_formulas": [{"formula": "CrO2", "space_group": "P4_2/mnm", "share_of_atoms": 0.5, "formation_energy_eV_per_atom": -2.077, "structure_is_from": "the Materials Project"}, {"formula": "WO3", "space_group": "Pbcn", "share_of_atoms": 0.333, "formation_energy_eV_per_atom": -2.2, "structure_is_from": "the Materials Project"}, {"formula": "CuO", "space_group": "C2/c", "share_of_atoms": 0.167, "formation_energy_eV_per_atom": -0.845, "structure_is_from": "the Materials Project"}], "energy_above_that_mixture_meV_per_atom": 54}, "notes_on_the_results": {"notes": ["Through its 6 O, Cu shares edges with 2 W, and corners with 8 Cr. Through its 6 O, Cr shares edges with 2 Cr, and corners with 4 Cu and 4 W. Through its 6 O, W shares edges with 2 Cu, and corners with 8 Cr.", "Occupations of the d shells' natural orbitals, out of 1 for each spin, with U = 1 eV on Cr and 3 eV on W: Cr, majority 0.95, 0.84, 0.81, 0.36 × 2 and minority 0.29, 0.27, 0.13, 0.12, 0.10; W, majority 0.40 × 2, 0.39, 0.37, 0.31 and minority 0.39 × 2, 0.32, 0.31, 0.27.", "The electrons with a U may settle in several states, and this is the lowest that a search found in this cell.", "The crystal comes out as a metal with its U, which suits insulators: a U favours moments, and an order of charges or orbitals that would open a gap can be missed."]}, "run_times": {"relaxation_and_ground_state": ["The learned potential PET-OMat, first guess at the structure, which DFT may not use (12 atoms): 10 s on 4 vCPUs (AMD EPYC).", "r²SCAN+U single point, 20 runs: from 6 s (12 atoms, 36 k-points, spin-polarised, light settings) to 2.6 min (12 atoms, 144 k-points, spin-polarised, light settings) on 4 vCPUs, summing to 9.4 min.", "r²SCAN+U single point, 14 runs (spin-polarised): from 10 s to 42 s (both of those: 24 atoms, 96 k-points, light settings) on 16 vCPUs, summing to 4.5 min.", "r²SCAN+U search for the lowest filling of the orbitals, 2 runs (12 atoms, 32 k-points, spin-polarised, light settings): 8 s to 2.2 min each on 4 vCPUs.", "r²SCAN+U relaxation (12 atoms, 288 k-points, spin-polarised, 6 steps): 1.7 min on 16 vCPUs (AMD EPYC).", "r²SCAN+U single point (12 atoms, 150 k-points, spin-polarised, light settings): 73 s on 4 vCPUs (Intel Xeon).", "r²SCAN+U relaxation, 6 runs (spin-polarised): from 17 s (12 atoms, 288 k-points, 6 steps) to 1.7 min (24 atoms, 144 k-points, 12 steps) on 16 vCPUs, summing to 7.6 min.", "r²SCAN+U single point with band energies, 3 runs (12 atoms, 720 k-points, spin-polarised): from 14 s (bands at 24 k-points) to 24 s (bands at 275 k-points) on 16 vCPUs, summing to 57 s.", "r²SCAN+U single point with density of states (12 atoms, 245 k-points, 1,960-point k-mesh for the density of states, spin-polarised): 14 s on 16 vCPUs (AMD EPYC).", "r²SCAN+U+SOC single point with density of states (12 atoms, 245 k-points, 1,960-point k-mesh for the density of states): 56 s on 16 vCPUs (AMD EPYC).", "Together these used 5.1 vCPU-hours."]}}